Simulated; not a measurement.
{"material": "HfO2 with Nd on 6.25% of the cation sites and compensating vacancies on 1.56% of the O sites, as a (111) film at 0% biaxial strain", "series": ["HfO2 with 2 X on cation sites and 1 anion vacancy, in a cell of 32 formula units, as a (111) film at 0% strain: the element X changes", "Fluorite oxides with 2 Nd on cation sites and 1 anion vacancy, in a cell of 32 formula units, as a (111) film at 0% strain: the host changes", "HfO2 with 2 Nd on cation sites and 1 anion vacancy, in a cell of 32 formula units, as a (111) film: the strain changes"], "method": "Plane-wave PAW DFT in our DFT code, with static nuclei, in a neutral periodic cell of 32 formula units, Hf30Nd2O63. Structures were searched with the learned potential PET-MAD, which also proposed the steps, and relaxed on r²SCAN+rVV10's forces at the k-point (¼, ¼, ¼). Values in r²SCAN, PBEsol and LDA are each relaxed again in that functional, on its own lattice, and HSE06's are single points on the r²SCAN+rVV10 structures. Energies, gaps and charges are taken on four k-points that include Γ, after a search for lower electronic states, which also tries spin in the main method, and in the others if the gap is narrow. A gap is between the last filled and the first empty level there, a defect's included. The smooth cutoff is centred at 570 eV, or 510 eV in HSE06. The film is a bulk cell with no surfaces, whose plane is held at this strain from the same composition's stress-free polar phase (positive is tensile). It can stretch and shear out of that plane. The polar phase's long axis is a, its polar and spacer layers alternate along b, and its polar axis is c. Space groups are those of the pure oxides. The starting state was tested for a plateau by relaxing its atoms further, towards 0.001 eV/Å, and then its cell if they moved, and any fall of over 0.5 meV per formula unit was kept. The reversed states and any minimum on a route weren't tested so. The cations are in one fixed quasi-random arrangement. The 4f shell of Nd is held in the core. Coordinations are Hoppe's effective ones, with their weighted bond lengths. The dopants' and vacancies' sites aren't searched again in the reversed state, so it can differ in energy. Uniform reversal is a climbing elastic band on which the rows of anions along c are held in step, as is the ions' net shift along a and b. The atoms are otherwise free. A barrier is its top over the starting state. That top wasn't tested for a second unstable direction, so a lower way may lie beside it. The polarisation is half the charge that a reversal moves along c, by Berry phases. Those phases, and the images' and the reversed state's energies, are at (¼, ¼, ¼). The steepest slope is the field along c at which the band's own path would run downhill throughout. Nothing is relaxed in a field, so it only estimates the intrinsic coercive field. Real films switch by nuclei and moving walls, at lower fields. The free path holds no atoms, and its barrier depends on the cell's size. It was searched with PET-MAD, on which its way between the saddles rests. The other methods have only the saddle that is highest in the main one.", "known_errors": ["The checks against measurements give mean differences, for r²SCAN+rVV10 unless another method is named. Our marks were set beforehand. A value's is in brackets, and changes between compositions or stresses have to be within 50% of their size, with 80% going the right way.", "The polarisation by the tetragonal route, against spontaneous ones inferred from Y-doped HfO2 films: 12% off on 3 values (mark 20%). This met our marks.", "That polarisation, against √3 times the remanent one of (111) HfO2 films with Ce, Y or Zr: 2.1 times as large on 5 values (mark 20%); the changes are 46% off; 2 of 2 go the right way. This missed our marks. A remanent value counts only the part of a film that is polar and switches.", "The steepest slope of a uniform reversal's energy against its polarisation, on the route where it's least, against the coercive fields along c of (111) HfO2 films with Ce, Y or Zr: 7.7 times as large on 5 values (mark 50%). This missed our marks. Films switch by nuclei and moving walls.", "Barriers have no measured values. Other dopants weren't checked, nor the effects of vacancies or strain.", "VASP's r²SCAN+rVV10 differs by 4% on 22 barriers (of 74 meV per formula unit on average).", "In undoped crystals, on 24 barriers (of 106 meV per formula unit on average), the differences from the RPA are 5% for r²SCAN+rVV10, 7% for r²SCAN, 5% for PBEsol, 9% for LDA and 12% for HSE06.", "The free path is searched twice, the second time harder, and the lower sound one is kept. ", "Our DFT code warns that the Berry phases' mesh is coarse, but 2×2×4 k-points changed 15 polarisations by 0.3% at most.", "Another quasi-random arrangement of the dopants changed 48 uniform barriers by 11% on average, and 37 meV per formula unit at most."], "starting_state": {"r²SCAN+rVV10": {"a_b_c_A": [5.254, 5.043, 5.088], "volume_per_cation_site_A3": 33.7, "by_element": {"Nd": {"coordination": 6.5, "bond_A": 2.345, "bader_charge_e": 2.2}, "Hf": {"coordination": 6.7, "bond_A": 2.13, "bader_charge_e": 2.73}, "O": {"coordination": 3.3, "bond_A": 2.134, "bader_charge_e": -1.37}}, "mean_anion_shifts_from_fluorite_A": {"tetragonal_along_a": 0.347, "polar_along_c": 0.275, "antipolar_along_c": 0.276}, "mean_stress_in_the_plane_GPa": 0.2}, "gap_eV": {"r²SCAN+rVV10": 3.86, "HSE06": 4.94}}, "uniform_reversal": {"by the tetragonal structure": {"motion": "The threefold oxygens go back through their fluorite sites, and the same layers end polar.", "barrier_meV_per_formula_unit": {"r²SCAN+rVV10": 67.8, "r²SCAN": 65.0, "PBEsol": 60.5, "LDA": 60.6, "HSE06": 61.1}, "polarisation_uC_per_cm2": {"r²SCAN+rVV10": 48.7, "r²SCAN": 46.7, "PBEsol": 48.8, "LDA": 51.1}, "steepest_slope_as_a_field_there_and_back_MV_per_cm": {"LDA": [20.8, 17.2]}, "reversed_state's_energy_meV_per_formula_unit": {"r²SCAN+rVV10": 36.6, "r²SCAN": 35.2, "PBEsol": 31.5, "LDA": 32.8}, "no_field": "In r²SCAN+rVV10, r²SCAN and PBEsol the band takes another way, or is too irregular for one.", "r²SCAN+rVV10": {"tetragonal_minimum": "a distorted one, in which only 27% of the Hf and Zr that could have eight bonds keep them", "polarisation_normal_to_the_film_uC_per_cm2": 28.3, "anions'_mean_travel_against_the_cations_A": 0.535, "effective_charge_of_an_anion_over_that_travel_e": -1.94, "images": {"charge_switched_uC_per_cm2": [0.0, 4.8, 9.8, 15.2, 21.8, 33.8, 43.5, 46.6, 54.0, 63.9, 73.7, 80.7, 88.0, 96.3, 97.3], "energy_meV_per_formula_unit": [0.0, 13.7, 33.3, 42.7, 51.3, 42.1, 28.1, 36.7, 45.2, 60.7, 67.7, 62.6, 51.7, 51.4, 36.6], "largest_force_left_eV_per_A": 0.08}}, "top": {"r²SCAN+rVV10": {"a_b_c_A": [5.233, 5.077, 5.086], "angles_deg": [89.5, 90.2, 89.9], "volume_per_cation_site_A3": 33.78, "by_element": {"Nd": {"coordination": 7.6, "bond_A": 2.378, "bader_charge_e": 2.22}, "Hf": {"coordination": 6.3, "bond_A": 2.121, "bader_charge_e": 2.73}, "O": {"coordination": 3.2, "bond_A": 2.131, "bader_charge_e": -1.37}}, "mean_anion_shifts_from_fluorite_A": {"tetragonal_along_a": 0.274, "polar_along_c": -0.119, "antipolar_along_c": -0.075}, "mean_stress_in_the_plane_GPa": -0.4}, "gap_eV": {"r²SCAN+rVV10": 4.67, "HSE06": 5.81}}}, "with the layers changing roles": {"motion": "The spacer layers turn polar as the polar ones turn into spacers. Halfway is the Pbcn structure, or the tetragonal one where the antipolar shift vanishes.", "barrier_meV_per_formula_unit": {"r²SCAN+rVV10": 68.5, "r²SCAN": 65.7, "PBEsol": 62.1, "LDA": 60.8, "HSE06": 62.6}, "polarisation_uC_per_cm2": {"r²SCAN+rVV10": 48.3, "r²SCAN": 45.9, "PBEsol": 48.2, "LDA": 50.6}, "steepest_slope_as_a_field_there_and_back_MV_per_cm": {"r²SCAN+rVV10": [14.2, 8.8], "r²SCAN": [13.4, 8.6], "PBEsol": [13.3, 8.1], "LDA": [13.7, 7.7]}, "reversed_state's_energy_meV_per_formula_unit": {"r²SCAN+rVV10": 24.3, "r²SCAN": 22.8, "PBEsol": 22.5, "LDA": 24.4}, "antipolar_shift_near_halfway_A": {"r²SCAN+rVV10": 0.08, "r²SCAN": 0.07, "PBEsol": 0.07, "LDA": 0.04}, "r²SCAN+rVV10": {"polarisation_normal_to_the_film_uC_per_cm2": 28.1, "anions'_mean_travel_against_the_cations_A": 0.531, "effective_charge_of_an_anion_over_that_travel_e": -1.94, "images": {"charge_switched_uC_per_cm2": [0.0, 0.8, 3.5, 6.7, 15.0, 25.1, 37.0, 60.1, 64.8, 75.1, 83.3, 90.0, 96.5], "energy_meV_per_formula_unit": [0.0, 0.5, 2.3, 8.6, 32.2, 55.9, 66.8, 68.5, 67.7, 57.0, 43.2, 30.9, 24.3], "largest_force_left_eV_per_A": 0.07}}, "top": {"r²SCAN+rVV10": {"a_b_c_A": [5.22, 5.08, 5.075], "angles_deg": [89.6, 90.5, 90.0], "volume_per_cation_site_A3": 33.64, "by_element": {"Nd": {"coordination": 7.1, "bond_A": 2.351, "bader_charge_e": 2.2}, "Hf": {"coordination": 6.3, "bond_A": 2.123, "bader_charge_e": 2.73}, "O": {"coordination": 3.2, "bond_A": 2.132, "bader_charge_e": -1.37}}, "mean_anion_shifts_from_fluorite_A": {"tetragonal_along_a": 0.28, "polar_along_c": -0.05, "antipolar_along_c": 0.078}, "mean_stress_in_the_plane_GPa": -1.2}, "gap_eV": {"r²SCAN+rVV10": 4.2, "HSE06": 5.3}}}, "across the cation planes": {"motion": "The threefold oxygens go on through a plane of cations, by the Pbcm structure. That moves charge the opposite way to the other two routes.", "barrier_meV_per_formula_unit": {"r²SCAN+rVV10": 155.1, "r²SCAN": 166.1, "PBEsol": 154.7, "LDA": 153.3, "HSE06": 180.1}, "polarisation_uC_per_cm2": {"r²SCAN+rVV10": 66.5, "r²SCAN": 67.9, "PBEsol": 66.7, "LDA": 66.3}, "steepest_slope_as_a_field_there_and_back_MV_per_cm": {"r²SCAN+rVV10": [18.7, 17.7], "r²SCAN": [19.0, 18.5], "PBEsol": [18.6, 18.1], "LDA": [19.4, 18.6]}, "reversed_state's_energy_meV_per_formula_unit": {"r²SCAN+rVV10": 5.0, "r²SCAN": 5.2, "PBEsol": 4.4, "LDA": 4.2}, "r²SCAN+rVV10": {"polarisation_normal_to_the_film_uC_per_cm2": 38.7, "anions'_mean_travel_against_the_cations_A": 0.696, "effective_charge_of_an_anion_over_that_travel_e": -2.04, "images": {"charge_switched_uC_per_cm2": [0.0, 7.3, 17.1, 30.3, 46.5, 64.7, 83.9, 101.0, 115.2, 125.9, 133.0], "energy_meV_per_formula_unit": [0.0, 10.2, 46.5, 93.1, 137.2, 155.0, 139.0, 98.5, 48.2, 14.3, 5.0], "largest_force_left_eV_per_A": 0.03}}, "top": {"r²SCAN+rVV10": {"a_b_c_A": [5.293, 4.988, 5.023], "angles_deg": [91.3, 90.2, 90.2], "volume_per_cation_site_A3": 33.15, "by_element": {"Nd": {"coordination": 6.6, "bond_A": 2.375, "bader_charge_e": 2.2}, "Hf": {"coordination": 6.2, "bond_A": 2.116, "bader_charge_e": 2.71}, "O": {"coordination": 3.1, "bond_A": 2.112, "bader_charge_e": -1.36}}, "mean_anion_shifts_from_fluorite_A": {"tetragonal_along_a": 0.353, "polar_along_c": 0.608, "antipolar_along_c": 0.606}, "mean_stress_in_the_plane_GPa": 1.2}, "gap_eV": {"r²SCAN+rVV10": 3.91, "HSE06": 4.95}}}}, "easiest_uniform_route": {"r²SCAN+rVV10": "by the tetragonal structure or with the layers changing roles (within 2 meV)", "r²SCAN": "by the tetragonal structure or with the layers changing roles (within 2 meV)", "PBEsol": "by the tetragonal structure or with the layers changing roles (within 2 meV)", "HSE06": "by the tetragonal structure or with the layers changing roles (within 2 meV)"}, "lowest_free_path_found": {"search": "PET-MAD relaxed 14 paths, towards 3 reversed states. The one that was kept, by its r²SCAN+rVV10 top, began as the route across the cation planes, taken by single rows of oxygen. It has 10 high summits in PET-MAD, of which r²SCAN+rVV10 refined 2.", "barrier_meV_per_formula_unit": {"r²SCAN+rVV10": 47.5, "r²SCAN": 53.1, "PBEsol": 47.9, "LDA": 46.3, "HSE06": 57.6}, "PET-MAD": {"deepest_well_on_the_way_under_both_polar_states_meV_per_formula_unit": 7}, "r²SCAN+rVV10": {"barrier_eV_per_cell": 1.52, "barrier_over_the_lowest_uniform_one": 0.7, "rows_of_oxygen_at_the_top": {"under a fifth of the way": 4, "on their way": 4, "over four fifths of the way": 0}}, "top": {"r²SCAN+rVV10": {"a_b_c_A": [5.253, 5.023, 5.074], "angles_deg": [90.3, 90.1, 90.3], "volume_per_cation_site_A3": 33.47, "by_element": {"Nd": {"coordination": 6.3, "bond_A": 2.351, "bader_charge_e": 2.2}, "Hf": {"coordination": 6.6, "bond_A": 2.131, "bader_charge_e": 2.72}, "O": {"coordination": 3.3, "bond_A": 2.133, "bader_charge_e": -1.37}}, "mean_anion_shifts_from_fluorite_A": {"tetragonal_along_a": 0.346, "polar_along_c": 0.473, "antipolar_along_c": 0.476}, "mean_stress_in_the_plane_GPa": 1.3}, "gap_eV": {"r²SCAN+rVV10": 4.05, "HSE06": 5.12}}}, "changes": {"from": "HfO2 with Nd on 6.25% of the cation sites and compensating vacancies on 1.56% of the O sites, stress-free", "the barrier to uniform reversal by the tetragonal structure, in meV per formula unit": {"r²SCAN+rVV10": 10.6, "r²SCAN": 7.2, "PBEsol": 9.4, "LDA": 11.0, "HSE06": 10.9, "methods_agree_on_the_sign": "yes"}, "the barrier to uniform reversal with the layers changing roles, in meV per formula unit": "Not compared, as the two cases' bands pass by different structures halfway.", "the barrier to uniform reversal across the cation planes, in meV per formula unit": {"r²SCAN+rVV10": 0.1, "r²SCAN": -0.1, "PBEsol": -0.2, "LDA": 0.7, "HSE06": -1.8, "methods_agree_on_the_sign": "too close to tell"}, "the barrier on the lowest free path found, in meV per formula unit": {"r²SCAN+rVV10": 1.0, "r²SCAN": 1.1, "PBEsol": 0.2, "LDA": 1.0, "HSE06": -0.6, "methods_agree_on_the_sign": "too close to tell"}, "the polarisation that reverses by the tetragonal structure, in μC/cm²": {"r²SCAN+rVV10": 0.1, "r²SCAN": 0.0, "PBEsol": 0.0, "LDA": 0.1, "methods_agree_on_the_sign": "too close to tell"}, "the polarisation that reverses across the cation planes, in μC/cm²": {"r²SCAN+rVV10": 0.0, "r²SCAN": 0.0, "PBEsol": 0.0, "LDA": 0.0, "methods_agree_on_the_sign": "too close to tell"}}, "r²SCAN+rVV10_structure_at_the_top_by_the_tetragonal_structure": {"cell_A": [[10.466, 0.072, 0.008], [-0.05, 10.153, 0.008], [-0.05, 0.072, 10.172]], "fractional_positions": {"Nd": "0.9969 0.0020 0.0210; 0.2560 0.4927 0.2684", "Hf": "0.9924 0.9971 0.5222; 0.0086 0.2440 0.2801; 0.0002 0.2541 0.7753; 0.9942 0.5117 0.0278; 0.9945 0.5018 0.5266; 0.0135 0.7470 0.2774; 0.0040 0.7479 0.7720; 0.2486 0.9929 0.2817; 0.2605 0.0100 0.7813; 0.2353 0.2525 0.0203; 0.2444 0.2441 0.5302; 0.2490 0.5073 0.7812; 0.2553 0.7654 0.0273; 0.2457 0.7406 0.5283; 0.5130 0.9931 0.0018; 0.4902 0.0049 0.5230; 0.5137 0.2573 0.2827; 0.4951 0.2629 0.7794; 0.5078 0.5090 0.0212; 0.4945 0.5025 0.5325; 0.5139 0.7412 0.2828; 0.4973 0.7472 0.7682; 0.7548 0.0052 0.2731; 0.7576 0.0102 0.7674; 0.7440 0.2544 0.0273; 0.7493 0.2448 0.5269; 0.7629 0.5037 0.2786; 0.7618 0.5048 0.7816; 0.7364 0.7517 0.0271; 0.7385 0.7407 0.5283", "O": "0.1564 0.1281 0.1565; 0.1021 0.1065 0.3956; 0.1509 0.1047 0.6415; 0.1192 0.1327 0.8863; 0.0917 0.3679 0.1370; 0.1488 0.3492 0.3971; 0.0913 0.3592 0.6370; 0.1498 0.3749 0.8905; 0.1439 0.6266 0.1230; 0.1034 0.6149 0.3961; 0.1468 0.6066 0.6380; 0.0966 0.6139 0.8811; 0.1166 0.8652 0.1530; 0.1634 0.8574 0.3920; 0.0822 0.8499 0.6244; 0.1560 0.8668 0.8830; 0.3619 0.3116 0.1567; 0.3534 0.1287 0.3973; 0.4008 0.1246 0.6624; 0.3631 0.1286 0.9223; 0.4153 0.3767 0.4031; 0.3424 0.3745 0.6500; 0.3984 0.3898 0.8991; 0.4039 0.6367 0.1383; 0.3691 0.6390 0.4043; 0.3924 0.6236 0.6517; 0.3488 0.6381 0.8936; 0.3470 0.9277 0.1162; 0.4154 0.8900 0.3700; 0.3359 0.8835 0.6318; 0.4036 0.8832 0.8754; 0.6259 0.1190 0.1331; 0.6016 0.1025 0.3821; 0.6499 0.1029 0.6240; 0.6075 0.1266 0.8761; 0.5978 0.3733 0.1404; 0.6653 0.3527 0.3798; 0.5926 0.3552 0.6345; 0.6477 0.3800 0.8920; 0.6514 0.6187 0.1520; 0.6105 0.6041 0.4025; 0.6427 0.6116 0.6550; 0.6012 0.6318 0.9006; 0.5823 0.8538 0.1256; 0.6708 0.8464 0.3687; 0.5800 0.8503 0.6181; 0.6482 0.8789 0.8833; 0.8800 0.1484 0.1490; 0.8529 0.1323 0.3950; 0.9009 0.1324 0.6422; 0.8491 0.1435 0.8854; 0.8395 0.3992 0.1247; 0.9098 0.3866 0.3816; 0.8417 0.3839 0.6369; 0.9055 0.3889 0.8837; 0.8989 0.6347 0.1617; 0.8574 0.6296 0.4114; 0.8928 0.6274 0.6587; 0.8496 0.6296 0.9127; 0.8283 0.8913 0.1219; 0.9184 0.8979 0.3583; 0.8299 0.8937 0.6070; 0.8949 0.8833 0.8551"}}, "run_times": ["tighter r²SCAN+rVV10 relaxations of the phases in our DFT code, 5 runs (95 atoms): 67 to 137 s each on 8 vCPUs (AMD EPYC 9755, Intel Xeon).", "one route's r²SCAN+rVV10 relaxations and elastic bands in our DFT code, with starts and steps from PET-MAD, 4 runs (95 atoms): 1,089 to 2,521 s each on 8 vCPUs (AMD EPYC 9755).", "a search for paths with PET-MAD, and its r²SCAN+rVV10 saddles in our DFT code, 2 runs (95 atoms): 1,496 to 2,482 s each on 16 vCPUs (Intel Xeon 6975P-C).", "r²SCAN+rVV10 single points in our DFT code, with a search for lower electronic states and Bader charges (95 atoms): 3,124 s on 8 vCPUs (AMD EPYC 9755).", "the phases, bands and saddle relaxed again in r²SCAN, in our DFT code, with steps from PET-MAD (95 atoms): 4,009 s on 8 vCPUs (AMD EPYC 9755).", "tighter r²SCAN relaxations of the phases in our DFT code (95 atoms): 335 s on 8 vCPUs (AMD EPYC 9755).", "r²SCAN single points in our DFT code, with a search for lower electronic states (95 atoms): 1,108 s on 8 vCPUs (AMD EPYC 9755).", "the phases, bands and saddle relaxed again in PBEsol, in our DFT code, with steps from PET-MAD (95 atoms): 2,345 s on 8 vCPUs (AMD EPYC 9755).", "tighter PBEsol relaxations of the phases in our DFT code (95 atoms): 280 s on 8 vCPUs (AMD EPYC 9755).", "PBEsol single points in our DFT code, with a search for lower electronic states (95 atoms): 605 s on 8 vCPUs (AMD EPYC 9755).", "the phases, bands and saddle relaxed again in LDA, in our DFT code, with steps from PET-MAD (95 atoms): 2,796 s on 8 vCPUs (AMD EPYC 9755).", "tighter LDA relaxations of the phases in our DFT code (95 atoms): 169 s on 8 vCPUs (AMD EPYC 9755).", "LDA single points in our DFT code, with a search for lower electronic states (95 atoms): 644 s on 8 vCPUs (AMD EPYC 9755).", "HSE06 single points in our DFT code, with a search for lower electronic states (95 atoms): 75 s on one H100.", "r²SCAN+rVV10 single points in our DFT code, with a search for lower electronic states and Berry phases (95 atoms): 3,127 s on 8 vCPUs (AMD EPYC 9755).", "r²SCAN single points in our DFT code, with a search for lower electronic states and Berry phases (95 atoms): 3,390 s on 8 vCPUs (AMD EPYC 9755).", "PBEsol single points in our DFT code, with a search for lower electronic states and Berry phases (95 atoms): 2,064 s on 8 vCPUs (AMD EPYC 9755).", "LDA single points in our DFT code, with a search for lower electronic states and Berry phases (95 atoms): 1,863 s on 8 vCPUs (AMD EPYC 9755)."]}